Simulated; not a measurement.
{"formula": "BaTiO3", "space_group": "R3m", "property": "a dopant's or impurity's charge states, levels and formation energy", "of": {"defect": "Ce on Ba's site"}, "series": ["Guests on Ba's site in BaTiO3 (R3m)", "Ce on Ba's site in different crystals"], "results": {"r²SCAN": {"method": {"name": "r²SCAN supercell at one k-point, searched from several starting structures in PBEsol, corrected for its size, and set against HSE06's band edges, with the energies of the states that are stable or nearly so from a larger supercell of 130 atoms", "program": "VASP 6.6.1 for the supercells and the alignment of the band edges, and our DFT code for the host's permittivities, gap in HSE06 and competing phases, with our own scripts for the search, the relaxations and the size correction", "known_error": "Levels of a 4f shell weren't checked against measurement. In r²SCAN, Eu's lay 1.1 and 2.9 eV nearer the valence band, in two crystals, than an empirical model of spectra puts them. Formation energies were checked only for 8 interstitial 3d metals in Si, and were 0.43 eV (16%) from measured ones on average, and mostly too low.", "formation_energies": "They are VASP's, all raised by 0.14 eV, which is our DFT code's difference from it on single points at a charge of +1, each with its own elements. That is because VASP's PAW files here are lighter."}, "values": {"host_band_gap_in_HSE06_eV": 3.96, "stable_charges": [2, 1, 0], "further_charges_may_be_stable": true, "transition_levels": [{"charges": "+2/+1", "above_valence_band_eV": 1.91, "below_conduction_band_eV": 2.05}, {"charges": "+1/0", "above_valence_band_eV": null, "below_conduction_band_eV": null}], "formation_energy_with_fermi_level_at_valence_band_top_eV": {"+2": -5.34, "+1": -3.44, "0": null}, "formation_energy_with_fermi_level_in_mid_gap_eV": -1.46, "growth_for_these_energies": {"favours_the_defect": "most", "chemical_potentials_from_elements_at_0_K_eV": {"Ce": -3.31, "Ba": -2.61}, "in_equilibrium_with": ["solid Ba₂CeTi₃O₉ (structure by analogy)"]}, "unpaired_electrons": {"+2": 0, "+1": 1}, "capture_of_a_carrier": {"charge_before": 2, "captures": "electron", "zero_phonon_line_eV": 2.05, "relaxation_energy_eV": 0.86, "mean_phonon_energy_meV": null, "huang_rhys_factor": null, "classical_barrier_to_nonradiative_capture_eV": 0.41, "emission_peak_if_radiative_eV": 1.19, "emission_width_at_300_K_eV": null}}, "bader_charges": {"method": "Bader's partition of r²SCAN's density in our DFT code, on VASP's structures and spins, in units of e. They are usually much smaller than formal charges.", "by_the_cell's_charge": {"+2": {"guest": 2.38, "atom_that_it_replaces": 1.58, "nearest_neighbours": [{"element": "O", "count": 4, "mean_charge": -1.26, "in_the_perfect_crystal": -1.29}]}, "+1": {"guest": 2.18, "atom_that_it_replaces": 1.58, "nearest_neighbours": [{"element": "O", "count": 12, "mean_charge": -1.29, "in_the_perfect_crystal": -1.29}]}}}, "second_code": {"method": "Our DFT code repeated the stable states in r²SCAN as single points on VASP's structures and spins, with its own PAW files and its own energies of the elements. It then searched each for a lower electronic state, with the spin free and the atoms held. The structures, the band edges, any change in a larger supercell and any hydrogen-like estimate are taken from the first calculation, so those aren't checked.", "levels_above_valence_band": {"(+2/+1)": {"VASP_eV": 1.91, "dft_eV": 1.93, "difference_as_percent_of_the_gap": 0.5}}, "formation_energy_from_the_elements_in_mid_gap": {"VASP_eV": -2.3, "dft_eV": -2.16, "difference_as_percent": 6.0}, "search_by_charge": {"+2": "It found no state more than 0.05 eV lower.", "+1": "It found no state more than 0.05 eV lower."}}, "g0w0": {"method": "Our DFT code ran G₀W₀ from r²SCAN, without spin–orbit coupling, on the host's own cell, with a k-mesh of 4×4×4, and on the defect's closed shells, with the supercell's 60 sites and one k-point. A closed shell's quasiparticle gives the level with the atoms held, and our own code corrects that for the cell's size, taking its charge as a point. VASP's energy of the relaxation that follows is added where an electron leaves, and subtracted where one arrives. A level that takes several electrons at once is the mean of its steps. These levels weren't converged in the cell's size or checked against measurements, and a d or f level can depend strongly on the functional from which G₀W₀ starts.", "host's_gap_eV": 4.08, "levels": {"(+2/+1)": {"r²SCAN's_level_as_percent_of_HSE06's_gap": 48, "doubt": "Our DFT code warned of this quasiparticle, or it mixes several of r²SCAN's orbitals.", "G₀W₀'s_level_above_its_valence_band_eV": 1.55, "as_percent_of_its_gap": 38, "steps": [{"from_charge": 2, "to_charge": 1, "G₀W₀'s_level_with_the_atoms_held_eV": 2.5, "r²SCAN's_relaxation_energy_eV": 0.86, "change_in_a_larger_supercell_eV": -0.09}]}}}}, "HSE06": {"method": {"name": "HSE06 supercell at one k-point, with the atoms relaxed from where r²SCAN left them after a search in PBEsol, and also from where the other hybrid did, and corrected for its size, with r²SCAN's changes of energy in a larger supercell of 130 atoms", "program": "Our DFT code, after the semilocal runs in VASP 6.6.1, with our own scripts for the search, the relaxations and the size correction", "known_error": "Levels of a 4f shell weren't checked against measurement. In r²SCAN, Eu's lay 1.1 and 2.9 eV nearer the valence band, in two crystals, than an empirical model of spectra puts them."}, "values": {"host_band_gap_eV": 4.16, "stable_charges": null, "transition_levels": [{"charges": "+2/+1", "above_valence_band_eV": 1.5, "below_conduction_band_eV": 2.66}], "capture_of_a_carrier": {"charge_before": 2, "captures": "electron", "zero_phonon_line_eV": 2.66, "relaxation_energy_eV": 1.42, "mean_phonon_energy_meV": 56, "huang_rhys_factor": null, "classical_barrier_to_nonradiative_capture_eV": 0.27, "emission_peak_if_radiative_eV": 1.23, "emission_width_at_300_K_eV": 0.75}}}, "DD-RSH-CAM": {"method": {"name": "DD-RSH-CAM supercell at one k-point, with the atoms relaxed from where r²SCAN left them after a search in PBEsol, and corrected for its size, with r²SCAN's changes of energy in a larger supercell of 130 atoms", "program": "Our DFT code, after the semilocal runs in VASP 6.6.1, with our own scripts for the search, the relaxations and the size correction", "known_error": "Levels of a 4f shell weren't checked against measurement. In r²SCAN, Eu's lay 1.1 and 2.9 eV nearer the valence band, in two crystals, than an empirical model of spectra puts them."}, "values": {"host_band_gap_eV": 5.19, "stable_charges": null, "transition_levels": [{"charges": "+2/+1", "above_valence_band_eV": 2.06, "below_conduction_band_eV": 3.13}], "capture_of_a_carrier": {"charge_before": 2, "captures": "electron", "zero_phonon_line_eV": 3.13, "relaxation_energy_eV": 1.59, "mean_phonon_energy_meV": 60, "huang_rhys_factor": null, "classical_barrier_to_nonradiative_capture_eV": 0.38, "emission_peak_if_radiative_eV": 1.55, "emission_width_at_300_K_eV": 0.8}}}}, "agreement": "This defect has no settled list of stable charges in HSE06 or DD-RSH-CAM, so the functionals aren't compared on those, or on whether it has donor or acceptor levels. The one level that can be compared is (+2/+1): r²SCAN, HSE06 and DD-RSH-CAM put it 48%, 36% and 40% of the way up their gaps, and differ by 12% of the gap. Levels that aren't settled in r²SCAN are left out of this comparison, and may differ more. These results aren't independent: the hybrids start from r²SCAN's structures and spins, or from each other's, and try no other charge, and r²SCAN takes HSE06's band edges. At a charge of −2 their spins differ, with a net moment of 0 μB in r²SCAN, 2 μB in HSE06 and 2 μB in DD-RSH-CAM.", "formation_energy_from_the_elements_in_mid_gap": {"about": "The guest comes from its element at 0 K, and any atom that it replaces returns to its own, so no compound limits their chemical potentials. The Fermi level is in the middle of HSE06's gap, and each method has its own lowest charge there. The elements have r²SCAN's structures and magnetic orders in each method, but for weak moments and moves worth under 0.05 eV, and any change that r²SCAN found in a larger supercell is added in each. Unless it's noted otherwise, the r²SCAN and rev-vdW-DF2 values are VASP's, shifted by our DFT code's difference from it on single points in r²SCAN. The HSE06 value comes from the same code and supercells as its levels, with no dispersion forces. The rev-vdW-DF2 value comes from single points in VASP on r²SCAN's structures and spins, at each charge within 0.5 eV of the lowest in r²SCAN. HSE06's and rev-vdW-DF2's formation energies haven't been checked against measurements. The charge in mid-gap is +1 in r²SCAN, +2 in rev-vdW-DF2.", "r²SCAN": {"program": "VASP, shifted towards our DFT code", "charge": 1, "energy_eV": -2.16}, "HSE06": {"no_value": "It isn't settled in this method."}, "rev-vdW-DF2": {"program": "VASP, shifted towards our DFT code", "charge": 2, "energy_eV": -1.64}, "agreement": {"on_the_sign": "they agree", "spread_eV": 0.52, "spread_as_percent_of_the_mean_size": 27}}, "explaining_quantities": {"about": "These are for the first supercell, and the charges that came out stable, except those whose energy is only an estimate. Each functional relaxes from the last one's structure, and stops once it's predicted to gain under 8 meV more (16 in r²SCAN, after its first step), so distances may be a few hundredths of an Å off its own minimum, or still the last one's. One k-point can split bonds that should be equal, by as much as 6% for a soft centre in a narrow gap, and so a splitting of that size doesn't show a real distortion. A guest's move off its site may be false too. Orbitals are Kohn–Sham ones at the supercell's one k-point, which misses the band edges, and count from that functional's own valence-band top with no correction for the cell's charge, so they aren't transition levels. The nearest atoms needn't all be bonded.", "host_band_edges_on_r²SCAN's_structure_with_the_mean_potentials_aligned": {"r²SCAN": {"valence_band_top_eV": 0.0, "conduction_band_bottom_eV": 2.83}, "HSE06": {"valence_band_top_eV": -0.73, "conduction_band_bottom_eV": 3.23}}, "host_static_permittivity_in_r²SCAN_principal_values": [23.8, 46.5, 46.5], "r²SCAN": {"moments_and_shares": "within VASP's atomic spheres", "nearest_atoms_of_the_replaced_atom_Å": {"O": [2.79, 2.79, 2.8, 2.84, 2.84, 2.84, 2.84, 2.84, 2.85, 2.91, 2.91, 2.91]}, "by_charge": {"+2": {"nearest_atoms_Å": {"O": [2.27, 2.28, 2.28, 2.31, 2.78, 2.8, 2.82, 2.88, 3.21, 3.22, 3.27, 3.29]}, "guest_off_its_site_Å": 0.5, "largest_move_of_a_host_atom_Å": 0.24, "the_cell's_moment_μB": 0, "highest_filled_orbital": {"eV": -0.15, "percent_on_the_guest": 1}, "lowest_empty_orbital": {"eV": 1.37, "percent_on_the_guest": 95}}, "+1": {"nearest_atoms_Å": {"O": [2.53, 2.56, 2.57, 2.73, 2.74, 2.74, 2.77, 2.78, 2.81, 3.0, 3.0, 3.03]}, "guest_off_its_site_Å": 0.17, "largest_move_of_a_host_atom_Å": 0.11, "the_cell's_moment_μB": 1, "moment_on_the_guest_μB": 0.95, "highest_filled_orbital": {"eV": 2.07, "percent_on_the_guest": 97}, "lowest_empty_orbital": {"eV": 2.82, "percent_on_the_guest": 1}}}}, "HSE06": {"moments_and_shares": "Hirshfeld's and Voronoi's, in our DFT code", "nearest_atoms_of_the_replaced_atom_Å": {"O": [2.77, 2.77, 2.77, 2.84, 2.84, 2.84, 2.84, 2.84, 2.85, 2.93, 2.93, 2.94]}, "by_charge": {"+2": {"is_settled": false, "nearest_atoms_Å": {"O": [2.2, 2.2, 2.22, 2.27, 2.78, 2.8, 2.85, 2.92, 3.31, 3.31], "Ti": [3.29, 3.29]}, "guest_off_its_site_Å": 0.58, "largest_move_of_a_host_atom_Å": 0.23, "the_cell's_moment_μB": 0, "highest_filled_orbital": {"eV": -0.15, "percent_on_the_guest": 0}, "lowest_empty_orbital": {"eV": 3.09, "percent_on_the_guest": 93}}, "+1": {"is_settled": false, "nearest_atoms_Å": {"O": [2.46, 2.5, 2.51, 2.73, 2.74, 2.76, 2.77, 2.8, 2.82, 3.06, 3.06, 3.09]}, "guest_off_its_site_Å": 0.2, "largest_move_of_a_host_atom_Å": 0.13, "the_cell's_moment_μB": 1, "moment_on_the_guest_μB": 1.0, "highest_filled_orbital": {"eV": 1.12, "percent_on_the_guest": 96}, "lowest_empty_orbital": {"eV": 4.26, "percent_on_the_guest": 1}}, "-2": {"is_settled": false, "nearest_atoms_Å": {"O": [2.46, 2.48, 2.53, 2.53, 2.68, 2.78, 2.78, 2.92, 2.95, 3.01, 3.1, 3.13]}, "guest_off_its_site_Å": 0.27, "largest_move_of_a_host_atom_Å": 0.2, "the_cell's_moment_μB": 2, "moment_on_the_guest_μB": 0.99, "highest_filled_orbital": {"eV": 2.48, "percent_on_the_guest": 0}, "lowest_empty_orbital": {"eV": 4.17, "percent_on_the_guest": 0}}}}, "DD-RSH-CAM": {"moments_and_shares": "Hirshfeld's and Voronoi's, in our DFT code", "nearest_atoms_of_the_replaced_atom_Å": {"O": [2.77, 2.77, 2.77, 2.84, 2.84, 2.84, 2.84, 2.84, 2.85, 2.94, 2.94, 2.94]}, "by_charge": {"+2": {"is_settled": false, "nearest_atoms_Å": {"O": [2.19, 2.19, 2.21, 2.25, 2.78, 2.78, 2.84, 2.91], "Ti": [3.28, 3.28, 3.32, 3.33]}, "guest_off_its_site_Å": 0.6, "largest_move_of_a_host_atom_Å": 0.23, "the_cell's_moment_μB": 0, "highest_filled_orbital": {"eV": -0.15, "percent_on_the_guest": 0}, "lowest_empty_orbital": {"eV": 5.04, "percent_on_the_guest": 83}}, "+1": {"is_settled": false, "nearest_atoms_Å": {"O": [2.46, 2.52, 2.52, 2.71, 2.74, 2.76, 2.77, 2.8, 2.81, 3.06, 3.06, 3.1]}, "guest_off_its_site_Å": 0.18, "largest_move_of_a_host_atom_Å": 0.14, "the_cell's_moment_μB": 1, "moment_on_the_guest_μB": 0.99, "highest_filled_orbital": {"eV": 0.04, "percent_on_the_guest": 82}, "lowest_empty_orbital": {"eV": 5.29, "percent_on_the_guest": 1}}, "-2": {"is_settled": false, "nearest_atoms_Å": {"O": [2.48, 2.48, 2.52, 2.52, 2.69, 2.73, 2.81, 2.91, 2.92, 3.03, 3.09, 3.13]}, "guest_off_its_site_Å": 0.26, "largest_move_of_a_host_atom_Å": 0.22, "the_cell's_moment_μB": 2, "moment_on_the_guest_μB": 1.0, "highest_filled_orbital": {"eV": 1.8, "percent_on_the_guest": 0}, "lowest_empty_orbital": {"eV": 5.19, "percent_on_the_guest": 0}}}}}, "structure": {"host": {"relaxed_in": "r²SCAN", "relaxed_by": "our DFT code", "cell": {"a": 5.68, "c": 6.994}, "sites": [["Ba", "3a", 0, 0, 0], ["Ti", "3a", 0, 0, 0.4865], ["O", "9b", 0.1634, 0.8366, 0.3496]], "starting_structure": "a measured one from the Crystallography Open Database"}, "defect_in_r²SCAN": {"supercell_vectors_Å": [[-5.68, 6.558, -4.663], [2.84, 8.198, 4.663], [5.68, 6.558, -4.663]], "the_16_nearest_atoms_from_the_guest_by_charge_Å": {"+2": [["O", -0.36, -1.31, -1.82], ["O", 2.25, 0.21, 0.34], ["O", 0.96, 0.97, -1.83], ["O", 0.96, -2.07, 0.35], ["O", -1.76, 1.02, -1.88], ["O", 0.98, 2.6, 0.36], ["O", -1.78, -2.16, 0.37], ["O", 0.98, -0.58, 2.64], ["O", -1.78, 2.65, 0.36], ["O", -3.19, 0.21, 0.36], ["O", -0.38, 1.82, 2.69], ["O", -1.79, -0.61, 2.69], ["Ti", 2.58, 1.9, -0.9], ["Ti", 2.55, -1.51, 1.5], ["Ti", -0.36, 0.2, -3.3], ["Ti", -0.37, -3.2, -0.89]], "+1": [["O", 0.02, -1.55, -1.99], ["O", -1.37, 0.83, -1.99], ["O", 1.39, 0.84, -1.99], ["O", -1.38, -2.34, 0.26], ["O", -2.73, 0.01, 0.26], ["O", 1.4, -2.34, 0.26], ["O", 2.76, 0.02, 0.26], ["O", -1.35, 2.42, 0.26], ["O", 1.38, 2.44, 0.26], ["O", -1.36, -0.77, 2.55], ["O", 1.39, -0.77, 2.55], ["O", 0.01, 1.63, 2.55], ["Ti", 0.01, 0.02, -3.39], ["Ti", 0.01, -3.3, -1.04], ["Ti", -2.85, 1.67, -1.06], ["Ti", -2.82, -1.6, 1.25]]}}}, "notes": {"on all the methods": ["Charges from +2 to −2 were calculated, in a supercell of 60 atoms whose images lie 9.8 Å apart. There, at one mean-value k-point, away from Γ, VASP relaxed 57 defect structures with PBEsol, and then, with r²SCAN, the best at each charge that the defect held. A relaxation stops, often at its first step in the second functional, once it is predicted to gain under 4 meV more in the first or 8 meV in the second (16 after its first step), and that gain is counted. One that runs out of steps may have up to 50 meV left. The size correction (after Kumagai and Oba) uses a static permittivity of 24 to 47 by axis. Of the structures in PBEsol, 24 began from random distortions, at charges of +2 and +1. Where PBEsol left other forms near the best there, the lowest few were relaxed in r²SCAN too. Last, two in PBEsol began from the best structure of a nearby charge. That stage found no clearly lower state that is counted.", "Only the nearest neighbours are listed, so longer bonds may be left out.", "Every value leaves out spin–orbit coupling, which in r²SCAN hardly changes the host's gap.", "The host was relaxed with its symmetry kept. On a coarser k-mesh that both codes took, VASP's gap with the supercell's PAW files differs from our DFT code's in HSE06 by −0.079 eV (−2.0%), and in DD-RSH-CAM by −0.089 eV (−1.8%). The conduction-band bottom is set by our DFT code's gap, so depths below it from VASP's cells would change by as much against VASP's own.", "DD-RSH-CAM's share of exact exchange comes from the electronic permittivity in r²SCAN, and wasn't made self-consistent. Fitted to the screening in the random-phase approximation on r²SCAN's bands, its inverse range is 1.46 Å⁻¹.", "The search can still miss a lower structure. In 91 settled defects of a random sample, twelve further random starting structures at each charge that they held lowered the least energy at some Fermi level by over 0.1 eV in 11, in r²SCAN's first supercell. The median of those falls was 0.4 eV (17% of the gap), and the largest 1.9 eV. Counting unstable charges too, 27 of 424 states fell by over 0.1 eV. This record's values include no such further random structures.", "To scale any error here, 0.1 eV is 2.5% of this crystal's gap in HSE06. The tests and other runs of ours that the methods' notes cite mostly used earlier builds of the programs."], "on r²SCAN": ["Aligned by the mean electrostatic potential, HSE06's valence-band top lies 0.73 eV below r²SCAN's, and its conduction-band bottom 0.41 eV above r²SCAN's, whose gap is 2.83 eV with the supercell's settings. Unless it is said below, a deep level stays put while those edges move, so its depth changes by that edge's shift.", "With r²SCAN, VASP also relaxed the states that are stable or nearly so in a larger supercell, of 130 atoms whose images lie 12.7 Å apart, and corrected them likewise. That changed their energies by +0.10 eV at +2 and +0.01 eV at +1. The results include those changes, while the structures and the relaxation that follows a capture are the first cell's. Any other charge takes the change of the nearest one that was repeated. Counting from the valence-band top, the first cell alone gave (+2/+1) at 2.00 eV; (+1/0) not settled.", "The level (+1/0) isn't given: a further electron may well be held like the one before it, but this method can't show how deeply. It isn't known whether the defect can turn negative.", "At a charge of +2, it has 8 O at 2.27 to 2.88 Å, where Ba had 12 O at 2.78 to 2.93 Å (of which 4 O are now 3.21 to 3.29 Å away), and lies 0.5 Å off the site. At a charge of +1, with one unpaired electron and 97% of the atoms' spin on one Ce, it has 12 O at 2.53 to 3.03 Å, where Ba had 12 O at 2.78 to 2.93 Å.", "At a charge of +2 the defect can capture an electron from the conduction-band bottom, which frees 2.05 eV. The atoms then move, by 5.5 amu^½ Å in mass-weighted distance, and give 0.86 eV to phonons, so the emission peaks at 1.19 eV. Of that relaxation, 0.27 eV is the correction for the cell's size, mostly for the ions' polarisation beyond it. The motion and its forces are only those within the cell. The two states' parabolas cross 0.41 eV up, which is the classical barrier to capture without light. Any error in HSE06's gap passes into these energies. With the atoms held, the captured electron's level lies near its band as the supercell's own run has that, which needn't be at the edge from which these energies count. So it may be mixed with that band's states, which would weaken the forces, and the phonons' energy, the Huang–Rhys factor and any emission's width aren't settled. This isn't the light of a transition within Ce's own d or f shells, which wasn't calculated. The electron is taken from its band's edge, though by this method it first traps itself in this crystal, by 0.26 eV, which would lower the zero-phonon line by as much. In our tests of an earlier version of this method in GaN, emission peaks were 0.15 to 0.9 eV too low, or 4 to 26% of its gap.", "Where Ce has a partly filled d or f shell, its levels are less sure, since r²SCAN misplaces such a shell. At a charge of 0 a state with two unpaired electrons lay lowest in PBEsol, but had some of its charge in a band. So the one that was kept, with no unpaired electrons, may be an excited state, and that charge more stable than it seems. At a charge of −2 a state with two unpaired electrons lay lowest in PBEsol, but had some of its charge in a band. So the one that was kept, with no unpaired electrons, may be an excited state, and that charge more stable than it seems. Spin–orbit coupling is left out, though it is strong in the f shell of Ce.", "These further numbers aren't settled. By r²SCAN's own states, at +2, +1, 0 and −2, (+1/0) lies 0.91 eV inside the conduction band. A carrier in a wide orbital is counted from its band edge there, and moves with it from r²SCAN to HSE06. The energy of so spread an electron depends on the cell. At its one k-point, the perfect crystal's lowest empty level lies 0.00 eV above the conduction-band bottom.", "These numbers aren't settled, and are only for information. With the Fermi level at the valence-band top, the formation energy came out at 0.50 eV or less at a charge of 0. A bound isn't a run's energy, but that of the next charge with a weakly bound carrier added.", "With the Fermi level at the valence-band top, the formation energy is 9.33 eV at a charge of −2. By these runs that charge is never stable, and in a larger cell the defect may not keep it.", "O₂ is taken as no richer than at 1000 K and 1 bar, and all else is at 0 K. With the Fermi level less than 3.44 eV above the valence-band top its energy is below zero, so it would form until it had pushed the Fermi level back.", "In such a compound of Ti, HSE06's gap may be too wide as well as too narrow, and the levels' depths err with it. The edges' error also passes into the formation energies of charged states, and of those with a shallow or localised carrier.", "The chemical potentials rest on energies at 0 K in r²SCAN, by our DFT code, of the elements, the host and any competing phases, each relaxed within its symmetry and searched for lower magnetic states in small cells. Those phases were picked from lists of known and predicted crystals by earlier calculations and learned potentials' estimates, so one may have been missed. Unmeasured cells that seem to be only the host with a little of the guest weren't counted.", "The formation energy depends only on the difference between the two chemical potentials, and other pairs may give the same.", "The potentials depend on a compound of which our lists have no measured structure. If it isn't really so stable, the defect would usually cost less."], "on HSE06": ["Our DFT code then relaxed the perfect cell and seven of the defect's structures in HSE06, on the same lattice. The perfect cell's atoms moved by up to 0.04 Å, which gained 0.23 eV, and the defect's structures were given the same moves beforehand. The valence-band top and the gap of 4.16 eV are HSE06's by our DFT code for the crystal's own cell, whose atoms were relaxed likewise, but on a k-mesh and with its symmetry kept. That widened the gap by 0.20 eV.", "A charge of −2 isn't counted, since its last carriers may belong to the host, and stay near the defect only in so small a cell. But it may be a real state of the defect.", "At each structure's end our DFT code searched for a lower electronic state, with the net spin free. The atoms were held in that search, so it can miss a state that is lower only once they have moved. At a charge of +1 the state that counts is that search's, with one unpaired electron, and lies 0.03 eV below the state with one unpaired electron from which the search began, which is part of its gain on relaxing. At a charge of 0 the state that counts is that search's, with two unpaired electrons, and lies 0.04 eV below the state with two unpaired electrons from which the search began, which is part of its gain on relaxing.", "At a charge of 0 the defect was also relaxed from the structure and spin that it has in DD-RSH-CAM, which gave the state that counts, whose gain on relaxing is from there.", "With r²SCAN, VASP also relaxed the states that are stable or nearly so in a larger supercell, of 130 atoms whose images lie 12.7 Å apart, and corrected them likewise. That changed their energies by +0.10 eV at +2 and +0.01 eV at +1. HSE06 wasn't run in that cell, and its energies at those charges are given the same changes. Any other charge takes the change of the nearest one that was repeated.", "As the Fermi level rises through the gap, the defect's charge seems to go from +2 to +1, then −2. (+2/+1) lies 1.50 eV above the valence-band top and 2.66 eV below the conduction-band bottom. (+1/−2) isn't settled: at a charge of −1, a further hole may well be held like the one before it, but this method can't show by how much. Whatever that state's energy, the charges 0 and −2 cross 3.54 eV above the valence-band top and 0.62 eV below the conduction-band bottom. The charge of +1 may not be stable at all, since the state at a charge of −1 may lie lower.", "Counting from the valence-band top, the study from r²SCAN's energies, in HSE06's gap of 3.96 eV on r²SCAN's structure, has (+2/+1) at 1.90 eV; (+1/0) not settled.", "At a charge of +2, it has 8 O at 2.20 to 2.92 Å, where Ba had 12 O at 2.75 to 2.95 Å (of which 4 O are now 3.31 to 3.39 Å away), and lies 0.6 Å off the site. At a charge of +1, with one unpaired electron and 98% of the atoms' spin on one Ce, it has 12 O at 2.46 to 3.09 Å, where Ba had 12 O at 2.75 to 2.95 Å. At a charge of −2, with two unpaired electrons and 89% of the atoms' spin on one Ce and three Ti, it has 11 O at 2.46 to 3.13 Å, where Ba had 12 O at 2.75 to 2.95 Å (of which 1 O is now 3.10 Å away), and lies 0.3 Å off the site.", "The defect's own relaxation in HSE06 gained 0.08 eV at +2, 0.06 eV at +1, 0.06 eV at 0 and 1.04 eV at −2.", "At a charge of +2 the defect can capture an electron from the conduction-band bottom, which frees 2.66 eV. The atoms then move, by 6.3 amu^½ Å in mass-weighted distance, and give 1.42 eV to phonons, so the emission peaks at 1.23 eV. Of that relaxation, 0.31 eV is the correction for the cell's size, mostly for the ions' polarisation beyond it. The motion and its forces are only those within the cell. By the forces that set off that motion, the phonons' mean energy is 56 meV. That makes the band 0.67 eV wide at half its height in the cold, and 0.75 eV at 300 K. The two states' parabolas cross 0.27 eV up, which is the classical barrier to capture without light. Any error in HSE06's gap passes into these energies. Stiff modes rule the phonons' mean energy, and far softer ones the atoms' motion, so that Huang–Rhys factor can't be trusted. This isn't the light of a transition within Ce's own d or f shells, which wasn't calculated. This hybrid's light, as it's calculated here, wasn't checked against measurement.", "Where Ce has a partly filled d or f shell, its levels are less sure, since its starting structures and spins come from semilocal functionals, and a hybrid too can misplace such a shell. Spin–orbit coupling is left out, though it is strong in the f shell of Ce.", "These further numbers aren't settled. By HSE06's own states, at +2, +1, 0 and −2, (+1/−2) lies 0.59 eV below the conduction-band bottom.", "In such a compound of Ti, HSE06's gap may be too wide as well as too narrow, and the levels' depths err with it."], "on DD-RSH-CAM": ["Our DFT code then relaxed the perfect cell and six of the defect's structures in DD-RSH-CAM, on the same lattice. The perfect cell's atoms moved by up to 0.04 Å, which gained 0.33 eV, and the defect's structures were given the same moves beforehand. The valence-band top and the gap of 5.19 eV are DD-RSH-CAM's by our DFT code for the crystal's own cell, whose atoms were relaxed likewise, but on a k-mesh and with its symmetry kept. That widened the gap by 0.26 eV. DD-RSH-CAM's share of exact exchange falls from 100% at short range to 19% at long range, which is the inverse of the crystal's electronic permittivity, and is half way between at 0.3 Å. Where a band edge is made of d levels whose shell isn't full, DD-RSH-CAM's gap can be far too wide: by 1 to 3 eV in the monoxides from MnO to NiO (Liu et al., 2020, J. Phys.: Condens. Matter 32, 015502). In our tests it is 0.7 eV too wide in TiO₂, whose shell is empty, and in LiCoO₂, whose cobalt has no moment, it is 6.5 eV where HSE06 gives 4.2.", "A charge of −2 isn't counted, since its last carriers may belong to the host, and stay near the defect only in so small a cell. But it may be a real state of the defect.", "At each structure's end our DFT code searched for a lower electronic state, with the net spin free. The atoms were held in that search, so it can miss a state that is lower only once they have moved. For the states that count it found none more than 0.03 eV lower.", "With r²SCAN, VASP also relaxed the states that are stable or nearly so in a larger supercell, of 130 atoms whose images lie 12.7 Å apart, and corrected them likewise. That changed their energies by +0.10 eV at +2 and +0.01 eV at +1. DD-RSH-CAM wasn't run in that cell, and its energies at those charges are given the same changes. Any other charge takes the change of the nearest one that was repeated.", "As the Fermi level rises through the gap, the defect's charge seems to go from +2 to +1, then −2. (+2/+1) lies 2.06 eV above the valence-band top and 3.13 eV below the conduction-band bottom. (+1/−2) isn't settled: at a charge of −1, a further hole may well be held like the one before it, but this method can't show by how much. Whatever that state's energy, the charges 0 and −2 cross 3.79 eV above the valence-band top and 1.40 eV below the conduction-band bottom. The charge of +1 may not be stable at all, since the state at a charge of −1 may lie lower.", "Counting from the valence-band top, the study from r²SCAN's energies, in HSE06's gap of 4.0 eV, has (+2/+1) at 1.90 eV; (+1/0) not settled. That puts (+2/+1) 2.05 eV below HSE06's conduction-band bottom.", "At a charge of +2, it has 8 O at 2.19 to 2.91 Å, where Ba had 12 O at 2.75 to 2.96 Å (of which 4 O are now 3.33 to 3.40 Å away), and lies 0.6 Å off the site. At a charge of +1, with one unpaired electron and 99% of the atoms' spin on one Ce, it has 12 O at 2.46 to 3.10 Å, where Ba had 12 O at 2.75 to 2.96 Å. At a charge of −2, with two unpaired electrons and 90% of the atoms' spin on one Ce and three Ti, it has 11 O at 2.48 to 3.13 Å, where Ba had 12 O at 2.75 to 2.96 Å (of which 1 O is now 3.09 Å away), and lies 0.3 Å off the site.", "The defect's own relaxation in DD-RSH-CAM gained 0.14 eV at +2, 0.03 eV at +1, 0.85 eV at 0 and 1.94 eV at −2.", "At a charge of +2 the defect can capture an electron from the conduction-band bottom, which frees 3.13 eV. The atoms then move, by 6.6 amu^½ Å in mass-weighted distance, and give 1.59 eV to phonons, so the emission peaks at 1.55 eV. Of that relaxation, 0.34 eV is the correction for the cell's size, mostly for the ions' polarisation beyond it. The motion and its forces are only those within the cell. By the forces that set off that motion, the phonons' mean energy is 60 meV. That makes the band 0.73 eV wide at half its height in the cold, and 0.80 eV at 300 K. The two states' parabolas cross 0.38 eV up, which is the classical barrier to capture without light. Any error in DD-RSH-CAM's gap passes into these energies. Stiff modes rule the phonons' mean energy, and far softer ones the atoms' motion, so that Huang–Rhys factor can't be trusted. This isn't the light of a transition within Ce's own d or f shells, which wasn't calculated. This hybrid's light, as it's calculated here, wasn't checked against measurement.", "Where Ce has a partly filled d or f shell, its levels are less sure, since its starting structures and spins come from semilocal functionals, and a hybrid too can misplace such a shell. Spin–orbit coupling is left out, though it is strong in the f shell of Ce.", "These further numbers aren't settled. By DD-RSH-CAM's own states, at +2, +1, 0 and −2, (+1/−2) lies 1.35 eV below the conduction-band bottom."]}, "run_times": ["HSE06 single point, with a search for lower states, in our DFT code, 2 runs (60 atoms): 247 to 2,888 s each on 8 vCPUs (AMD EPYC, Intel Xeon).", "HSE06 relaxation, with a search for lower states, in our DFT code, 9 runs (60 atoms): 240 to 7,225 s each on 8 vCPUs (AMD EPYC, Intel Xeon).", "HSE06 band edges of the host in our DFT code (5 atoms): 7 s on 16 vCPUs (AMD EPYC).", "HSE06 relaxation of the host's own cell in our DFT code (5 atoms): 13 s on 8 vCPUs (AMD EPYC).", "HSE06 band edges of the host in our DFT code (5 atoms): 16 s on 8 vCPUs (Intel Xeon).", "DD-RSH-CAM single point, with a search for lower states, in our DFT code, 2 runs (60 atoms): 341 to 2,019 s each on 8 vCPUs (AMD EPYC, Intel Xeon).", "DD-RSH-CAM relaxation, with a search for lower states, in our DFT code, 8 runs (60 atoms): 403 to 16,218 s each on 8 vCPUs (AMD EPYC, Intel Xeon).", "DD-RSH-CAM band edges of the host in our DFT code (5 atoms): 13 s on 16 vCPUs (AMD EPYC).", "DD-RSH-CAM relaxation of the host's own cell in our DFT code (5 atoms): 23 s on 8 vCPUs (AMD EPYC).", "DD-RSH-CAM band edges of the host in our DFT code (5 atoms): 83 s on 8 vCPUs (Intel Xeon).", "HSE06 single point of a reference in our DFT code, 2 runs (1 atoms): 19 to 25 s each on 8 vCPUs (AMD EPYC).", "r²SCAN single point, with a search for lower states, in our DFT code, 3 runs (60 atoms): 25 to 342 s each on 8 vCPUs (AMD EPYC, Intel Xeon).", "r²SCAN single point of a reference in our DFT code, 2 runs (1 atoms): 2 to 3 s each on 8 vCPUs (AMD EPYC).", "G₀W₀ of the host in our DFT code (5 atoms): 6 s on 16 vCPUs (AMD EPYC).", "G₀W₀ of a doped supercell in our DFT code (60 atoms): 132 s on 16 vCPUs (AMD EPYC)."]}